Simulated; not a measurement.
{"formula": "TlAg2InTe4", "space_group": "I-4", "property": "effective masses", "method": {"name": "r²SCAN+rVV10 without spin–orbit coupling or phonons, as the bare bands' conductivity masses, averaged over each edge's carriers at 300 K", "program": "The DFT code and BoltzTraP2 26.3.1", "known_error": "Our tests don't cover masses that fail their checks, or that are from a gap under 0.1 eV."}, "notes": ["Carrier masses, by BoltzTraP2 on the DFT code's bands in r²SCAN+rVV10 without spin–orbit coupling, whose gap is 0.06 eV. They are averaged over the carriers in all of a band edge's valleys at 300 K, with one relaxation time. The figures in these notes are only a guide, and aren't given as values.", "The remaining notes are on the crystal's structure and ground state.", "r²SCAN+rVV10 puts Cu's and Ag's filled d levels too high, so such a compound's gap is typically 0.6 to 1.1 eV too narrow, and can close."], "caution": "Some of these results are doubtful; see the notes after them.", "values": {"electron_mass_mₑ": null, "hole_mass_mₑ": null}, "structure": {"cell": {"a": 6.491, "c": 12.912}, "sites": [["Tl", "2a", 0, 0, 0], ["Ag", "2b", 0, 0, 0.5], ["Ag", "2c", 0, 0.5, 0.25], ["In", "2d", 0, 0.5, 0.75], ["Te", "8g", 0.2402, 0.245, 0.3727]], "relaxed_in": "r²SCAN+rVV10", "starting_structure": "a calculated one from the Open Quantum Materials Database"}, "ground_state": {"method": "r²SCAN+rVV10", "program": "dft", "energy_above_hull_meV_per_atom": 48, "magnetic_order": "none"}, "notes_on_the_results": {"notes": ["Electrons, whose edge lies at Γ: 0.028 mₑ in the ab plane and 0.025 along c, with a harmonic mean of 0.027. Their density-of-states mass, with all bands and valleys, is 0.020 mₑ. At the edge's own wavevector, the next band lies 1.76 eV higher. Among the states within 0.1 eV of the edge, that vertical distance falls to about 1.66 eV.", "Holes, whose edge lies at Γ: 0.51 mₑ in the ab plane and 0.48 along c, with a harmonic mean of 0.50. Their density-of-states mass, with all bands and valleys, is 0.81 mₑ. At the edge's own wavevector, the next band lies 0.05 eV lower. Among the states within 0.1 eV of the edge, that vertical distance falls to zero.", "With a gap under 0.1 eV the masses are unsure, since a slight error in the levels could close it, or change a light mass greatly.", "A check of the slopes at some points suggests that the interpolation makes the holes about 11% too heavy."]}, "run_times": {"this_property": ["r²SCAN+rVV10 single point with band energies, 6 runs (8 atoms, 200 k-points): from 23 s (bands at 34 k-points) to 44 s (bands at 320 k-points) on 16 vCPUs (Intel Xeon), summing to 3.3 min.", "BoltzTraP2, band interpolation and Boltzmann transport (8 atoms, 4 bands, 683 irreducible k-points): 16 s on 4 vCPUs (Intel Xeon).", "Together these used 54 vCPU-minutes."]}}